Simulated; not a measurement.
{"formula": "AgTcBr5", "space_group": "C2/c", "property": "relaxed structure and formation energy", "method": {"name": "r²SCAN+rVV10", "program": "dft"}, "notes": ["DFT took every step of the relaxation. No distortion of lower symmetry was looked for, except any that an order of spins or orbitals brings, so the crystal may be unstable against one.", "The hull is built from a list of measured and predicted phases of these elements, in the same method. Most of those were relaxed by a learned potential and then loosely by DFT, which in a few left the potential's cell as it was.", "In our tests the cohesive energies of 22 transition metals missed by 0.4 eV per atom on average, and a compound carries its elements' errors in proportion.", "The density takes Tc's mass number as 98.", "A label such as Br1 counts that element's sites, in the structure's order.", "The formation energy is relative to fcc Ag, hcp Tc and solid Br₂.", "Our list of phases has no other structure of this formula, so none was compared.", "Technetium has no stable isotope, so this crystal is radioactive.", "Without a U, the gap in r²SCAN+rVV10 of a compound with moments on an open d shell can be several times too narrow.", "r²SCAN+rVV10 can choose the wrong magnetic order, or give one to a crystal that really has none."], "caution": "Some of these results are doubtful; see the notes after them.", "structure": {"cell": {"a": 10.172, "b": 11.79, "c": 9.447, "beta": 132.17}, "sites": [["Ag", "4e", 0, 0.3752, 0.25], ["Tc", "4a", 0, 0, 0], ["Br", "4e", 0, 0.9112, 0.25], ["Br", "8f", 0.0889, 0.1943, 0.4929], ["Br", "8f", 0.179, 0.4521, 0.743]], "relaxed_in": "r²SCAN+rVV10", "before_relaxation": {"source": "a calculated one from the Alexandria database", "space_group": "C2/c", "cell": {"a": 10.155, "b": 10.861, "c": 9.856, "beta": 120.69}, "sites": [["Ag", "4e", 0, 0.3767, 0.25], ["Tc", "4a", 0, 0, 0], ["Br", "4e", 0, 0.9206, 0.25], ["Br", "8f", 0.0655, 0.2201, 0.4872], ["Br", "8f", 0.2189, 0.4477, 0.8355]]}}, "values": {"formation_energy_eV_per_atom": -0.448, "energy_above_hull_meV_per_atom": 90, "cohesive_energy_eV_per_atom": 2.91, "band_gap_eV": 0.82, "gap_is_direct": true, "least_direct_gap_eV": 0.82, "density_g_per_cm3": 4.79, "volume_Å3_per_atom": 29.99, "magnetic_order": "antiferromagnetic", "kind_of_order_is_decided_in_this_method": true, "net_moment_μB_per_formula_unit": 0.0, "dimensions_of_bonding": 3, "is_polar": false, "nearest_neighbours_Å": {"Tc–Br": 2.48, "Ag–Br": 2.76}, "neighbours": {"Ag": "6 Br (2 at 2.76, 2 at 2.80 and 2 at 3.23 Å) [2 more Br at 3.80 Å]", "Tc": "6 Br (2 at 2.48, 2 at 2.50 and 2 at 2.58 Å) [TcBr₆ octahedron, angles 83 to 97°]", "Br1": "2 Tc at 2.58 Å (132° apart)", "Br2": "1 Tc at 2.48 Å and 2 Ag at 2.80 and 3.23 Å", "Br3": "1 Tc at 2.50 Å and 1 Ag at 2.76 Å (Tc–Br–Ag 105°)"}, "lowest_mixture_of_other_formulas": [{"formula": "Ag2TcBr6", "space_group": "R-3", "share_of_atoms": 0.643, "formation_energy_eV_per_atom": -0.522, "structure_is_from": "our own calculations"}, {"formula": "TcBr4", "space_group": "Pbca", "share_of_atoms": 0.357, "formation_energy_eV_per_atom": -0.566, "structure_is_from": "the Materials Project"}], "energy_above_that_mixture_meV_per_atom": 90}, "notes_on_the_results": {"notes": ["The crystal's relaxation moved far from the starting structure.", "Through its 6 Br, Ag shares edges with 2 Ag and 2 Tc, and corners with 2 Tc. Through its 6 Br, Tc shares edges with 2 Ag, and corners with 2 Ag and 2 Tc (Tc–Br–Tc 132°).", "Started from a learned potential's guess instead, DFT relaxes the crystal into another form, which isn't clearly lower.", "The band gap is direct, at Γ."], "on_the_method": {"known_error": "On compounds with a large volume per atom in our tests, it missed measured formation enthalpies by 0.06 eV per atom and volumes by 1.7% on average. Its competing phases and elements may have used any of our builds. Put on one zero, their energies agreed within 0.13 meV per atom in nine of ten, but about one magnetic run in fifty ended in another state."}}, "run_times": {"relaxation_and_ground_state": ["The learned potential PET-MAD, first guess at the structure, which DFT may not use (14 atoms): 9 s on 4 vCPUs (Intel Xeon).", "r²SCAN+rVV10 single point, 33 runs (spin-polarised): from 5 s (14 atoms, 36 k-points, light settings) to 39 s (14 atoms, 128 k-points) on 16 vCPUs, summing to 10 min.", "r²SCAN+rVV10 single point, 2 runs (14 atoms, light settings): 12 s (32 k-points) and 12 s (36 k-points) on 4 vCPUs (Intel Xeon).", "r²SCAN+rVV10 relaxation, 4 runs (14 atoms, spin-polarised): from 10 s (3×3×3 k-mesh, 2 steps) to 26 s (45 k-points, 9 steps) on 16 vCPUs (Intel Xeon), summing to 76 s.", "r²SCAN+rVV10 single point with band energies, 2 runs (14 atoms, 100 k-points, spin-polarised): 50 s (bands at 74 k-points) and 2.4 min (bands at 196 k-points) on 16 vCPUs (Intel Xeon).", "Together these used 3.9 vCPU-hours."]}}